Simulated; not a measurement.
{"formula": "MgZn2", "space_group": "P6_3/mmc", "property": "surface energy and work function", "of": {"face": "(1 0 -1 1)", "terminations": ["half a plane of Mg, with 2 Zn at 0.58 Å beneath it as cut", "half a plane of Mg, with MgZn at 0.69 Å beneath it as cut"]}, "method": {"name": "r²SCAN on a slab", "program": "dft", "known_error": "In our r²SCAN tests, work functions were 0.2 eV too low on average and up to 0.7 (37 faces of 16 crystals), and five elements' mean surface energies within 21% of measurement; compounds' are untested."}, "notes": ["The surface stress is rough: in our test on one face of a metal, it went from 0.8 to 1.9 N/m with the mesh and the thickness.", "The cut leaves half of one plane on each side, and a face that ends in a whole plane can have very different values.", "The slab's two sides differ, so its energy and stress are their means, and any pair of numbers is in the order of the terminations.", "The slab is bare and stoichiometric. A learned potential (PET-OMat) chose its cut and starting positions, from which r²SCAN relaxed it, with its middle held. A reconstruction may have been missed, and no other thickness was tried."], "values": {"mean_surface_energy_J_per_m2": 1.03, "work_function_eV": [4.29, 4.02], "mean_tensile_surface_stress_averaged_over_directions_N_per_m": 1.7, "outer_atoms_move_out_from_slab_middle_A": [{"Mg": -0.15}, {"Mg": -0.14}]}, "structure": {"cell": {"a": 5.131, "c": 8.426}, "sites": [["Mg", "4f", "1/3", "2/3", 0.0625], ["Zn", "2a", 0, 0, 0], ["Zn", "6h", 0.8307, 0.6614, 0.25]], "relaxed_in": "r²SCAN", "starting_structure": "a calculated one from the Materials Project", "slab": {"atoms": 72, "thickness_A": 11.8, "surface_cell": {"a": 9.87, "b": 10.26, "gamma": 105.1}}}, "ground_state": {"method": "r²SCAN", "program": "dft", "energy_above_hull_meV_per_atom": 0, "magnetic_order": "none"}, "notes_on_the_results": {"notes": ["The cut breaks 38.9 Mg–Zn (3.01 Å), 14.3 Zn–Zn (2.52 to 2.61 Å) and 6.1 Mg–Mg (3.14 to 3.16 Å) bonds per nm², for the two new faces together.", "Another cut of this face gives 1.04 J/m², as the mean of its two sides.", "Another cut of this face gives 1.07 J/m²."]}, "run_times": {"this_property": ["The learned potential PET-OMat, first guess at the structure, which DFT may not use (12 atoms): 9 s on 4 vCPUs (AMD EPYC).", "The learned potential PET-OMat, screening and relaxations of candidate slabs, 3 runs (at most 112 atoms): from 36 s (1 face) to 4.2 min (12 faces) on 16 vCPUs, summing to 5.8 min.", "r²SCAN relaxation in a fixed cell, 8 runs (cell with vacuum, 4 steps): from 19 s (24 atoms, 64 k-points) to 2.4 min (72 atoms, 16 k-points) on 16 vCPUs (AMD EPYC), summing to 10 min.", "r²SCAN single point, 12 runs: from 21 s (24 atoms, 121 k-points, cell with vacuum) to 3.8 min (72 atoms, 36 k-points, cell with vacuum) on 16 vCPUs (AMD EPYC), summing to 16 min.", "r²SCAN single point (12 atoms, 968 k-points): 24 s on 4 vCPUs (AMD EPYC).", "Together these used 8.6 vCPU-hours.", "These runs were for 8 cuts of its faces together."]}}